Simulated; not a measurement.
{"formula": "Rb2DyYTe4", "space_group": "P2/m", "property": "orbital make-up of the electronic states", "method": {"name": "r²SCAN+rVV10, with Löwdin's projections of the states", "program": "our DFT code", "known_error": "In our tests on 61 crystals, our DFT code and VASP agreed within 0.05 eV on a centre and 1 point on a share nine times in ten, but another choice of orbitals often changes a share by 10 to 60% of itself, and typically moves a centre by 0.1 eV, or by 0.3 for an early metal's d and 0.7 for a metal's p."}, "notes": ["Our DFT code projects the states on free atoms' orbitals, made orthogonal by Löwdin's method, and our own script averages over energy, so counts and shares are approximate.", "A shell's centre is the mean energy of the middle 80% of its filled states, over all its element's atoms, and its marks are the means around their 10% and 90% points. Its count includes its share of the bonds, so a formally empty shell has one too.", "Energies are from the valence-band top, and states are counted down to −17 eV. A shell may have gaps between its marks, so its centre is a mean and needn't be a level. Weight in a distant band can pull a mark far out, and the centre too.", "The shares of the highest filled and the lowest empty state are means over any states that are degenerate with them. Those within 0.3 eV can differ, since a flatter band nearby can outweigh that state.", "The rest of the states lies in shells that aren't named, such as most elements' outer s, or in no orbital, as between the atoms. Most metals' empty p shells aren't projected on, so their neighbours' counts and shares take in part of that weight.", "The d shells of Dy and Y are wide enough to take in part of the neighbours' states, so their weight in the filled states can be too high.", "These states are calculated without spin–orbit coupling, which would split Rb 4p and Te 5p.", "The remaining notes are on the crystal's structure and ground state.", "Dy is calculated as trivalent, with its 4f electrons held in the core, so their moment and levels are left out. Its PAW file is pslibrary's, regenerated with an added f projector that was set by agreement with VASP.", "The gap in r²SCAN+rVV10 is typically 20 to 30% too narrow, by our tests.", "With spin–orbit coupling a gap in r²SCAN+rVV10 is usually too narrow, so it needn't be nearer the real one than the gap without.", "The ground state's values with spin–orbit coupling are our DFT code's without it, plus the changes that VASP finds in r²SCAN, since our DFT code can't add it with our PAW files that hold 4f electrons in the core."], "caution": "The crystal's structure or ground state is in some doubt; see the notes after the results.", "values": {"filled_shells": {"Rb 4p": {"electrons_per_atom": 6.0, "centre_eV": -11.2, "lower_mark_eV": -11.4, "upper_mark_eV": -10.7}, "Dy 5d": {"electrons_per_atom": 1.8, "centre_eV": null, "lower_mark_eV": null, "upper_mark_eV": -1.2}, "Y 4d": {"electrons_per_atom": 1.8, "centre_eV": null, "lower_mark_eV": null, "upper_mark_eV": -1.2}, "Te 5s": {"electrons_per_atom": 1.7, "centre_eV": -10.07, "lower_mark_eV": -10.9, "upper_mark_eV": -9.7}, "Te 5p": {"electrons_per_atom": 4.8, "centre_eV": -1.69, "lower_mark_eV": -2.8, "upper_mark_eV": -0.7}}, "shares_within_0.3_eV_of_the_valence_band_top_percent": {"Te 5p": 94, "Y 4d": 2, "Dy 5d": 2, "the rest": 2}, "shares_within_0.3_eV_of_the_conduction_band_bottom_percent": {"Y 4d": 40, "Dy 5d": 37, "Te 5p": 7, "the rest": 16}, "shares_of_the_highest_filled_state_percent": {"Te 5p": 99, "the rest": 1}, "shares_of_the_lowest_empty_state_percent": {"Dy 5d": 40, "Y 4d": 37, "Te 5p": 5, "the rest": 18}}, "structure": {"cell": {"a": 7.763, "b": 4.482, "c": 8.822, "beta": 107.06}, "sites": [["Rb", "1a", 0, 0, 0], ["Rb", "1e", 0.5, 0.5, 0], ["Dy", "1f", 0, 0.5, 0.5], ["Y", "1g", 0.5, 0, 0.5], ["Te", "2m", 0.2333, 0, 0.7017], ["Te", "2n", 0.2654, 0.5, 0.298]], "relaxed_in": "r²SCAN+rVV10", "starting_structure": "a calculated one from the Alexandria database"}, "ground_state": {"method": "r²SCAN+rVV10", "program": "our DFT code", "energy_above_hull_meV_per_atom": 0, "magnetic_order_without_4f_moments": "none"}, "notes_on_the_results": {"notes": ["Part of Dy 5d lies far down, among the s bands, which pull its lower mark down to −8.8 eV, and can pull its centre too, which comes out at −2.45 eV, so neither is given as a value.", "Part of Y 4d lies far down, among the s bands, which pull its lower mark down to −8.6 eV, and can pull its centre too, which comes out at −2.37 eV, so neither is given as a value.", "The highest energy at which Rb 4p holds most of the states is −11.03 eV, and the next band begins 0.20 eV above that.", "The remaining notes are on the crystal's structure and ground state.", "The ground state's band edges weren't searched for again with spin–orbit coupling, so its gap with that may be too wide."]}, "run_times": {"this_property": ["Our DFT code, r²SCAN+rVV10 single point with density of states (8 atoms, 72 k-points, 728-point k-mesh for the density of states): 35 s on 16 vCPUs (Intel Xeon)."]}}